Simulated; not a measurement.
{"formula": "CaAl2Se4", "space_group": "P4/nbm", "property": "relaxed structure and formation energy", "method": {"name": "r²SCAN+rVV10", "program": "dft"}, "notes": ["A learned potential took the relaxation's first steps, and DFT finished it. No distortion of lower symmetry was looked for, except any that an order of spins or orbitals brings, so the crystal may be unstable against one.", "The hull is built from a list of measured and predicted phases of these elements, in the same method. Most of those were relaxed by a learned potential and then loosely by DFT, which in a few left the potential's cell as it was.", "A label such as Al1 counts that element's sites, in the structure's order.", "The formation energy is relative to fcc Ca, fcc Al and trigonal Se.", "The gap in r²SCAN+rVV10 is typically 20 to 30% too narrow, by our tests."], "structure": {"origin_choice": 2, "cell": {"a": 7.495, "c": 6.185}, "sites": [["Ca", "2a", 0.25, 0.25, 0], ["Al", "2c", 0.75, 0.25, 0], ["Al", "2d", 0.75, 0.25, 0.5], ["Se", "8m", 0.0772, 0.9228, 0.247]], "relaxed_in": "r²SCAN+rVV10", "before_relaxation": {"source": "a guess, made by putting other elements into a structure that a learned potential had relaxed, and scaling its cell", "space_group": "P4/nbm", "origin_choice": 2, "cell": {"a": 7.693, "c": 6.314}, "sites": [["Ca", "2a", 0.25, 0.25, 0], ["Al", "2c", 0.75, 0.25, 0], ["Al", "2d", 0.75, 0.25, 0.5], ["Se", "8m", 0.0727, 0.9273, 0.2469]]}}, "values": {"formation_energy_eV_per_atom": -1.392, "energy_above_hull_meV_per_atom": 8, "cohesive_energy_eV_per_atom": 4.32, "band_gap_eV": 3.05, "gap_is_direct": false, "least_direct_gap_eV": 3.34, "density_g_per_cm3": 3.92, "volume_Å3_per_atom": 24.82, "magnetic_order": "none", "dimensions_of_bonding": 3, "is_polar": false, "nearest_neighbours_Å": {"Al–Se": 2.39, "Ca–Se": 3.17}, "neighbours": {"Ca": "8 Se at 3.17 Å", "Al1": "4 Se at 2.39 Å [AlSe₄ tetrahedron, angles 100 to 114°]", "Al2": "4 Se at 2.41 Å [AlSe₄ tetrahedron, angles 99 to 115°]", "Se": "2 Al at 2.39 and 2.41 Å (80° apart) and 2 Ca at 3.17 Å"}, "shortest_distances_of_other_pairs_Å": {"Al–Al": 3.09, "Ca–Al": 3.75}, "lowest_mixture_of_other_formulas": [{"formula": "Al2Se3", "space_group": "Pnma", "share_of_atoms": 0.714, "formation_energy_eV_per_atom": -0.996, "structure_is_by_analogy": true}, {"formula": "CaSe", "space_group": "Fm-3m", "share_of_atoms": 0.286, "formation_energy_eV_per_atom": -2.337, "structure_is_from": "the Materials Project"}], "energy_above_that_mixture_meV_per_atom": -13}, "notes_on_the_results": {"notes": ["Through its 8 Se, Ca shares edges with 4 Ca and 4 Al, and corners with 8 Al. Through its 4 Se, Al1 shares edges with 4 Ca and 2 Al. Through its 4 Se, Al2 shares edges with 2 Al, and corners with 8 Ca.", "The crystal lies 8 meV per atom above another structure of this formula, one from OQMD in space group Fddd. That structure has a formation energy of −1.400 eV per atom and 24.9 Å³ per atom, and is listed with 56 atoms in its primitive cell. On its own mesh of k-points, that structure's gap is 3.4 eV in r²SCAN+rVV10.", "The Al₂Se₃ in the mixture lies 5 meV per atom below a measured form, which is in space group Cc (COD 2310488).", "No moments survive from a start with parallel spins.", "The band gap is indirect, from a point near k = (0.26, 0.26, 0) to Z. The least direct gap lies at Z. Here k is in the reciprocal axes of the conventional cell."], "on_the_method": {"known_error": "On compounds with a large volume per atom in our tests, it missed measured formation enthalpies by 0.06 eV per atom and volumes by 1.7% on average. Its competing phases and elements may have used any of our builds. Put on one zero, their energies agreed within 0.13 meV per atom in nine of ten, but about one magnetic run in fifty ended in another state."}}, "run_times": {"relaxation_and_ground_state": ["The learned potential PET-MAD, first guess at the structure, which DFT may not use (14 atoms): 12 s on 4 vCPUs (AMD EPYC).", "r²SCAN+rVV10 single point, 2 runs (14 atoms): 10 s (36 k-points, spin-polarised) and 12 s (108 k-points) on 4 vCPUs (AMD EPYC).", "r²SCAN+rVV10 relaxation (14 atoms, 36 k-points, 6 steps): 13 s on 4 vCPUs (AMD EPYC).", "r²SCAN+rVV10 single point with band energies (14 atoms, 36 k-points, bands at 37 k-points): 5 s on 16 vCPUs (AMD EPYC).", "r²SCAN+rVV10 single point with band energies, 2 runs (14 atoms, 36 k-points): 7 s (bands at 7 k-points) and 10 s (bands at 10 k-points) on 4 vCPUs (AMD EPYC).", "Together these used 5.6 vCPU-minutes."]}}